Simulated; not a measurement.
{"molecule": "BiMe3", "what": "How trimethylbismuth ionises, takes up an electron and breaks into ions, in the gas", "formula": "C3H9Bi", "ligands": {"Me": "methyl"}, "about": "Each species is calculated as one molecule in vacuum, in its lowest form found. Molecules are chosen to fill series, and some have never been made.", "series": ["The ions of MMe3, in the gas", "The ions of BiX3, in the gas", "The ions of BiMeₙ, in the gas", "Ions by the loss of Me from MMe3, in the gas", "Ions by the loss of X from BiX3, in the gas", "Ions by the loss of Me from BiMeₙ, in the gas"], "method": {"program": "PySCF 2.15.1, with density fitting. Our own code converges most of its orbitals, by direct minimisation, moves the atoms, and does some of its sums in a faster order.", "structures": "Relaxed in ωB97X-D3(BJ) and def2-TZVP (def2-SVP on C and H past 12 atoms), with core potentials beyond Kr, and with diffuse s and p functions for an anion. Differences of its forces gave the harmonic vibrations. Hirshfeld's charges and spins rest on spherical, spin-restricted Hartree–Fock atoms in their ground configurations, with fractional fillings.", "search": "A neutral's shapes, conformers and spins were searched with the learned potential OrbMol-v2, and then with DFT. Each ion was relaxed in its likely spins, first in def2-SVP, from the neutral's structure, from forms that the potential proposed and, with up to 8 atoms, from stretched and bent ones. It's the lowest form that any start reached, even if its bonds changed. Other isomers weren't searched for, and may lie lower.", "energies": "Differences of single points on those structures, with all electrons and scalar relativity (X2C), in x2c-TZVPPall with diffuse s, p and d functions (on H, x2c-TZVPall with a diffuse s). Each electronic state is the lowest found in ωB97X-D3(BJ), and the other methods start from it. Open shells are unrestricted, and so is a singlet where that was found to lower it. The main method is ωB97M-V, whose VV10 term is added after convergence, and B2GP-PLYP is a double hybrid. Each species has the spin that is lowest in ωB97M-V, unless all three other functionals put another lower. PBE0, and r²SCAN more so, tend to spread a hole or an extra electron too widely, which makes such ions too stable. An anion counts only if it holds its electron, in ωB97M-V and at its own structure, since the energy of one that doesn't depends on the basis.", "CCSD(T)": "On BHandHLYP's determinant of the same state, in x2c-QZVPPall with diffuse s to f functions (on H, x2c-TZVPPall with diffuse s and p). The empty orbitals are cut to the natural ones with fillings over about 10⁻⁴, and MP2 adds the rest. The valence is correlated, with the outer core of groups 1 to 12 and the filled d shell of groups 13 and 14. It isn't extrapolated to a complete basis.", "shared_terms": "Every method's value includes the same spin–orbit shift, from two-component X2C with Boettger's screening, in a split-valence basis, with 30% exact and 70% non-collinear Slater exchange, whose spin part is scaled where a transition metal's spin would otherwise change. In tests that scaling itself lowered a state by up to 0.14 eV (2% of an ionisation energy), and which states had it isn't recorded. The shift can also miss much of a degenerate level's lowering, which matters most in small radicals of heavy metals. Adiabatic values and thresholds are for 0 K, with the same unscaled zero-point energies. Vertical ones have none. An affinity is positive where the anion lies below the neutral.", "neutrals_whose_search_was_refined_in_PBE0-D3(BJ)_in_dft": ["BiMe3", "BiMe2", "CH3"]}, "checks_against_measurements": ["On 58 measured vertical ionisation energies of main-group molecules (all closed-shell, and mostly halides, hydrides and organics), ωB97M-V is off by a mean of 0.14 eV (1.3%), which passes the limit of 3% that was set beforehand, as do its trends. It had no case like this one, so this counts as unchecked.", "On 34 measured adiabatic ionisation energies of main-group molecules (mostly small hydrides, halides and alkyls, and none of Ga, In, Sn or Zn), ωB97M-V is off by a mean of 0.16 eV (1.6%), which passes the limit of 3% that was set beforehand, as do its trends. Its mean signed error is -1.5%, and its largest is 0.49 eV. Its differences between related molecules are 6% off, and 62 of the 63 that are clearly not zero have the right sign. The other methods' mean errors are PBE0-D3(BJ) 2.0% on 52, r²SCAN-D4 2.6% on 52, B2GP-PLYP-D3(BJ) 1.4% on 52, CCSD(T) 0.7% on 52. Cases that ωB97M-V was probably fitted to don't count for it.", "On 16 measured thresholds of dissociative ionisation (of halomethanes, three hydrides and three carbonyls), ωB97M-V is off by a mean of 0.25 eV (2.1%), which passes the limit of 3% that was set beforehand, as do its trends. It had no case like this one, so this counts as unchecked.", "Vertical affinities and the other thresholds have no check of their own."], "check_of_the_search": "120 of these molecules, of up to 25 atoms, were drawn at random and calculated again from other starts, with twice the search. Of 63 main-group ones, 59 kept their ionisation energies and adiabatic affinity within 0.05 eV (about 0.5% of an ionisation energy), and in 1 a value changed by over 0.2 eV or only one search found the ion. Of 57 with a transition metal, 54 kept their ionisation energies and adiabatic affinity within 0.05 eV (about 0.5% of an ionisation energy), and in none a value changed by over 0.2 eV or only one search found the ion.", "check_in_a_second_code": "Psi4 1.11 repeated ωB97M-V's single points for 56 small molecules drawn at random, from its own first guess and with no search for the electronic state. Of 99 adiabatic ionisation energies and affinities, 88 agree within 0.02 eV (about 0.2% of an ionisation energy, or 1% of an affinity), and 9 differ by over 0.1 eV. In 8 of those Psi4's total energies are the higher, as they would be if it stopped in a higher state. The median difference is 0.3 meV. ", "ionisation": {"vertical_ionisation_energy": {"eV": {"ωB97M-V": 8.36, "PBE0-D3(BJ)": 8.3, "r²SCAN-D4": 8.26, "B2GP-PLYP-D3(BJ)": 8.35, "CCSD(T)": 8.39}, "agreement": "They agree on its sign, and span 0.13 eV (2% of ωB97M-V's).", "of_which_eV": {"spin–orbit": -0.14}}, "adiabatic_ionisation_energy": {"eV": {"ωB97M-V": 7.96, "PBE0-D3(BJ)": 7.89, "r²SCAN-D4": 7.89, "B2GP-PLYP-D3(BJ)": 7.95, "CCSD(T)": 8.02}, "agreement": "They agree on its sign, and span 0.13 eV (2% of ωB97M-V's).", "of_which_eV": {"zero-point": 0.01, "spin–orbit": -0.08}}, "the_ion's_relaxation_from_the_neutral's_structure_in_ωB97M-V_eV": -0.47, "the_orbital_that_is_emptied_in_ωB97M-V": {"percent_on": {"Bi 6p": 52, "C 2p": 25, "Bi 6s": 13, "H 1s": 7}, "rms_radius_Å": 2.0, "without_that_electron_it_is_a": "doublet"}}, "attachment": {"notes": ["At the neutral's structure, BiMe3⁻ isn't bound in these calculations, so no vertical affinity is given.", "No form of BiMe3⁻ was found that holds its electron and lies less than 1 eV above BiMe3, in ωB97X-D3(BJ) and without zero-point energy."]}, "breaking": {"a_threshold_is": "The least energy that an electron has to bring, for two parts at rest in their lowest forms. An ion can appear later than that, since no barrier or rate of breaking is calculated, and attachment happens only at the molecule's resonances, which aren't calculated either. A negative threshold means that the step gives out energy. To break a bond into neutrals or an ion pair, an electron usually has to excite the molecule first, which can take several eV more than the energy given. Only the breaks that are listed were calculated, and another, such as one within a ligand or the loss of H2 or HX, may need less.", "breaks": [{"parts": [{"species": "BiMe2", "name": "dimethylbismuth", "spins": {"BiMe2": "doublet", "BiMe2⁺": "singlet", "BiMe2⁻": "singlet"}, "in_ωB97M-V_eV": {"adiabatic ionisation energy": 7.14, "adiabatic electron affinity": 0.9}}, {"species": "CH3", "name": "methyl radical", "spins": {"CH3": "doublet", "CH3⁺": "singlet", "CH3⁻": "singlet"}, "in_ωB97M-V_eV": {"adiabatic ionisation energy": 9.74, "adiabatic electron affinity": 0.05}}], "thresholds": [{"bond dissociation energy at 0 K": "BiMe3 → BiMe2 + CH3", "eV": {"ωB97M-V": 2.18, "PBE0-D3(BJ)": 2.14, "r²SCAN-D4": 1.98, "B2GP-PLYP-D3(BJ)": 2.11, "CCSD(T)": 2.14}, "agreement": "They agree on its sign, and span 0.20 eV (9% of ωB97M-V's).", "of_which_eV": {"zero-point": -0.19, "spin–orbit": -0.07}}, {"dissociative ionisation": "e⁻ + BiMe3 → BiMe2⁺ + CH3 + 2 e⁻", "eV": {"ωB97M-V": 9.31, "PBE0-D3(BJ)": 9.31, "r²SCAN-D4": 9.23, "B2GP-PLYP-D3(BJ)": 9.25, "CCSD(T)": 9.28}, "agreement": "They agree on its sign, and span 0.08 eV (1% of ωB97M-V's).", "of_which_eV": {"zero-point": -0.19, "spin–orbit": -0.25}, "dissociation_energy_of_BiMe3⁺_into_these_in_ωB97M-V_eV": 1.35}, {"dissociative ionisation": "e⁻ + BiMe3 → BiMe2 + CH3⁺ + 2 e⁻", "eV": {"ωB97M-V": 11.91, "PBE0-D3(BJ)": 12.14, "r²SCAN-D4": 12.13, "B2GP-PLYP-D3(BJ)": 11.89, "CCSD(T)": 11.95}, "agreement": "They agree on its sign, and span 0.25 eV (2% of ωB97M-V's).", "of_which_eV": {"zero-point": -0.15, "spin–orbit": -0.07}, "dissociation_energy_of_BiMe3⁺_into_these_in_ωB97M-V_eV": 3.95}, {"dissociative attachment": "e⁻ + BiMe3 → BiMe2⁻ + CH3", "eV": {"ωB97M-V": 1.28, "PBE0-D3(BJ)": 1.3, "r²SCAN-D4": 1.17, "B2GP-PLYP-D3(BJ)": 1.26, "CCSD(T)": 1.21}, "agreement": "They agree on its sign, and span 0.13 eV (10% of ωB97M-V's).", "of_which_eV": {"zero-point": -0.22, "spin–orbit": -0.14}}, {"dissociative attachment": "e⁻ + BiMe3 → BiMe2 + CH3⁻", "eV": {"ωB97M-V": 2.12, "PBE0-D3(BJ)": 2.22, "r²SCAN-D4": 2.11, "B2GP-PLYP-D3(BJ)": 2.16, "CCSD(T)": 2.09}, "agreement": "They agree on its sign, and span 0.13 eV (6% of ωB97M-V's).", "of_which_eV": {"zero-point": -0.22, "spin–orbit": -0.07}}, {"ion pair": "e⁻ + BiMe3 → BiMe2⁺ + CH3⁻ + e⁻", "eV": {"ωB97M-V": 9.26, "PBE0-D3(BJ)": 9.38, "r²SCAN-D4": 9.36, "B2GP-PLYP-D3(BJ)": 9.3, "CCSD(T)": 9.23}, "agreement": "They agree on its sign, and span 0.15 eV (2% of ωB97M-V's).", "of_which_eV": {"zero-point": -0.22, "spin–orbit": -0.25}}]}], "notes": ["In ωB97M-V the lowest dissociative ionisation here is e⁻ + BiMe3 → BiMe2⁺ + CH3 + 2 e⁻, at 9.31 eV. It's the lowest in the other methods too.", "In ωB97M-V the lowest dissociative attachment here is e⁻ + BiMe3 → BiMe2⁻ + CH3, at 1.28 eV. It's the lowest in the other methods too."]}, "structures": [{"species": "BiMe3", "spin": "singlet", "in_ωB97X-D3(BJ)": {"parts": [{"part": "Bi", "count": 1, "Hirshfeld_charge_e": 0.33}, {"part": "Me", "count": 3, "distances_Å": {"Bi–C": 2.23}, "Hirshfeld_charge_e": -0.11}], "angles_degrees": {"C–Bi–C": [93]}, "zero_point_energy_eV": 2.948, "atoms_Å": "Bi 0.000 0.000 0.000; C -1.312 -0.934 1.542; H -0.725 -1.139 2.449; H -1.729 -1.877 1.159; H -2.140 -0.254 1.792; C 0.884 1.447 1.449; H 0.149 2.228 1.693; H 1.774 1.920 1.010; H 1.170 0.917 2.368; C 1.631 -1.490 0.304; H 1.815 -1.619 1.380; H 1.342 -2.457 -0.133; H 2.553 -1.141 -0.184"}}, {"species": "BiMe3⁺", "spin": "doublet", "⟨S²⟩_in_ωB97M-V": 0.75, "starts_relaxed": {"by the learned potential": 16, "by DFT": 2}, "in_ωB97X-D3(BJ)": {"parts": [{"part": "Bi", "count": 1, "Hirshfeld_charge_e": 0.7, "Hirshfeld_spin": 0.62}, {"part": "Me", "count": 3, "distances_Å": {"Bi–C": 2.2}, "Hirshfeld_charge_e": 0.1, "Hirshfeld_spin": 0.13}], "angles_degrees": {"C–Bi–C": [107]}, "zero_point_energy_eV": 2.955, "atoms_Å": "Bi 0.000 0.000 0.000; C -1.595 -0.888 1.228; H -1.123 -1.144 2.188; H -1.971 -1.785 0.722; H -2.392 -0.147 1.366; C 0.791 1.726 1.112; H -0.014 2.459 1.249; H 1.627 2.156 0.547; H 1.130 1.326 2.079; C 1.619 -1.483 -0.140; H 1.910 -1.704 0.898; H 1.234 -2.381 -0.640; H 2.455 -1.045 -0.699"}}], "run_times": ["ωB97X-D3(BJ) relaxations of a neutral species, with its vibrations, and its single points in four functionals and with spin–orbit coupling, and its ions at that structure, its Hartree–Fock orbitals and its dipole in small fields, in PySCF (13 atoms): 201 s on 8 vCPUs (AMD EPYC).", "CCSD(T) in a quadruple-zeta basis, in PySCF, 2 runs (13 atoms): 502 to 582 s each on 8 vCPUs (AMD EPYC).", "search over the ions' shapes, conformers and spins, with the learned potential OrbMol-v2, 3 runs (4 to 13 atoms): 24 to 31 s each on 4 vCPUs (AMD EPYC).", "ωB97X-D3(BJ) relaxations of a cation, with its vibrations, and its single points in four functionals and with spin–orbit coupling, in PySCF (13 atoms): 260 s on 8 vCPUs (Intel Xeon).", "ωB97X-D3(BJ) relaxations of an anion, in PySCF (13 atoms): 189 s on 8 vCPUs (AMD EPYC).", "ωB97X-D3(BJ) relaxations of a neutral species, with its vibrations, and its single points in four functionals and with spin–orbit coupling, and its ions at that structure, its Hartree–Fock orbitals and its dipole in small fields, in PySCF, 2 runs (4 to 9 atoms): 35 to 517 s each on 4 vCPUs (AMD EPYC).", "CCSD(T) in a quadruple-zeta basis, in PySCF, 6 runs (4 to 9 atoms): 9 to 276 s each on 4 vCPUs (AMD EPYC).", "ωB97X-D3(BJ) relaxations of a cation, with its vibrations, and its single points in four functionals and with spin–orbit coupling, in PySCF, 2 runs (4 to 9 atoms): 17 to 425 s each on 4 vCPUs (AMD EPYC, Intel Xeon).", "ωB97X-D3(BJ) relaxations of an anion, with its vibrations, and its single points in four functionals and with spin–orbit coupling, in PySCF, 2 runs (4 to 9 atoms): 29 to 342 s each on 4 vCPUs (AMD EPYC)."]}